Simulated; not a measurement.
{"material": "amorphous Zr₆₁Nb₂₀Hf₁₉ oxide", "family": "optical oxide films and glasses", "design": {"base": "Zr", "second": "Nb", "second_percent": 20, "third": "Hf", "third_percent": 19, "fourth": null, "fourth_percent": 0}, "nominal_atomic_percent": {"Hf": 6.13, "Nb": 6.45, "O": 67.74, "Zr": 19.68}, "method": "One cell of this glass, which learned potentials quenched from the melt and DFT then relaxed. One cell's values scatter about the glass's. Springs kept the hot anions from pairing. So fast a quench leaves more disorder than a real glass has, and the composition may really crystallise or unmix. VASP then calculated the cells in r²SCAN+rVV10 at one k-point, without spin. A cell counts as relaxed if no force is over 0.15 eV/Å. A learned potential proposes how the ions follow a strain or a field, and directions in which it slides are pinned. That can leave one cell's modulus a fifth too high. The moduli are Voigt's averages, an upper bound. Neighbours are counted within 1.32 times the cation's usual distance to its three nearest anions, and their means are over the cations. The mean bond length averages each kind of bond's median. The formation energy is from the elements' crystals and molecules, whose runs had their own cutoff and k-meshes, with no correction. The electrons' responses are plain r²SCAN's. The spectrum is of independent electrons on a finer mesh, with the empty bands raised by HSE06's shift. Tauc's line is fitted where α is 30,000 to 200,000 per cm, and no gap is given where it ends well below the cells' lowest transitions. The index is at 633 nm, from ε∞ in a finite field, with that spectrum's dispersion.", "check_against_measurements": {"summary": "Against measurements on dense films and bulk glasses of oxides and oxynitrides, this method's mean error, and its root-mean-square error in a change, were: density 1% low and 5% (45 cases); Young's modulus 18% low and 21% (29 cases); index 1% high and 3% (34 cases); dielectric constant κ 3% low and 37% (76 cases); Tauc gap 13% low and 23% (31 cases, and 1 with no value). Over amorphous materials of all sorts, they were 1% high and 2% for 50 bond lengths, and 1% high and 13% for 53 coordination numbers. No formation energy or thermal conductivity was compared.", "properties": {"density": {"bar": "met", "least_change_taken_as_resolved": "12%"}, "Young's modulus": {"bar": "missed, with an error in a change of 21% (23% among films), against a bar of 11% and 64% for predicting no change", "least_change_taken_as_resolved": "26%"}, "refractive index": {"bar": "missed, with an error in a change of 4.1% among films, against a bar of 3.5% and 19% for predicting no change", "least_change_taken_as_resolved": "7%"}, "dielectric constant κ": {"bar": "missed, with an error in a change of 37% (45% among films), against a bar of 15% and 90% for predicting no change", "least_change_taken_as_resolved": "57%"}, "Tauc gap": {"bar": "missed, with an error in a change of 23%, against a bar of 9% and 39% for predicting no change", "least_change_taken_as_resolved": "26%"}, "mean bond length": {"bar": "missed, with an error in a change of 2.7% among films, against a bar of 2% and 22% for predicting no change", "least_change_taken_as_resolved": "4%"}, "mean coordination number": {"bar": "missed, with an error in a change of 13% (15% among films), against a bar of 10% and 69% for predicting no change", "least_change_taken_as_resolved": "17%"}}}, "known_limit": "In the comparison with measurements, five of nine films with much La or Zr had a calculated κ of 1.6 to 1.8 times the measured one, though two of LaLuO₃ had a third too little. So a rise in κ that comes from adding either may not be real.", "atoms_in_the_cell": {"Hf": 6, "Nb": 6, "O": 65, "Zr": 19}, "density_g_per_cm3": 6.165, "youngs_modulus_gpa": 127.135, "mean_coordination": 6.452, "mean_bond_length_angstrom": 2.109, "formation_energy_ev_per_atom": -3.503, "static_dielectric_constant": 27.088, "refractive_index": 2.212, "tauc_gap_ev": 4.417, "bulk_modulus_gpa": 120.904, "shear_modulus_gpa": 47.985, "electronic_dielectric_constant": 4.703, "hse06_gap_between_levels_at_gamma_ev": 4.34, "failures": [], "structure_from_the_learned_potential": {"cubic_cell_side_angstrom": 10.632, "positions_angstrom": {"Hf": [[2.7, 1.946, 9.713], [1.559, 1.924, 6.724], [3.718, 7.598, 8.641], [2.455, 9.247, 0.925], [5.875, 8.346, 5.933], [6.998, 0.886, 4.896]], "Nb": [[10.437, 9.936, 4.987], [7.951, 2.013, 1.438], [9.384, 2.253, 8.434], [6.667, 6.101, 8.482], [3.634, 5.111, 0.746], [8.281, 9.267, 7.953]], "O": [[3.814, 9.132, 2.502], [9.488, 8.657, 5.865], [10.038, 9.919, 3.086], [3.958, 2.507, 8.081], [7.743, 2.904, 4.833], [10.101, 2.682, 6.682], [1.253, 7.694, 1.384], [9.894, 5.329, 1.129], [9.998, 8.493, 8.566], [1.018, 1.878, 4.698], [0.634, 0.056, 6.61], [1.889, 8.428, 9.376], [4.395, 6.49, 1.681], [4.319, 4.332, 5.069], [1.376, 2.229, 0.694], [7.074, 5.724, 5.194], [7.471, 7.546, 7.121], [4.216, 3.239, 0.005], [1.902, 3.924, 6.146], [9.46, 2.053, 2.708], [0.69, 5.908, 9.525], [2.138, 5.751, 4.056], [9.702, 7.329, 3.434], [7.584, 3.824, 1.624], [4.985, 6.633, 7.012], [1.846, 5.093, 1.173], [8.621, 0.087, 1.253], [9.299, 0.246, 8.308], [4.112, 8.916, 10.335], [5.686, 7.299, 9.382], [0.612, 10.106, 0.039], [9.026, 0.706, 5.044], [7.274, 9.373, 9.42], [3.53, 1.654, 3.369], [3.955, 3.887, 2.422], [0.804, 3.767, 3.087], [5.106, 10.201, 4.974], [9.916, 4.026, 8.889], [4.533, 7.488, 4.596], [6.389, 4.782, 10.063], [3.08, 1.008, 5.819], [8.296, 6.31, 9.365], [1.863, 3.742, 9.166], [4.501, 9.083, 7.338], [1.79, 10.611, 2.306], [7.074, 10.073, 6.601], [1.601, 9.294, 4.688], [7.597, 2.38, 8.453], [3.842, 0.716, 0.564], [5.83, 1.911, 6.137], [7.107, 8.455, 4.151], [5.552, 0.751, 8.873], [10.022, 5.943, 6.667], [9.69, 4.984, 4.253], [6.207, 4.352, 7.599], [7.072, 6.807, 2.08], [6.337, 1.682, 0.366], [6.404, 9.345, 1.628], [9.416, 2.297, 0.056], [0.744, 1.586, 8.746], [2.731, 0.307, 8.399], [3.586, 5.881, 9.701], [2.34, 6.575, 7.23], [8.988, 7.813, 0.722], [6.498, 1.461, 2.924]], "Zr": [[4.564, 0.508, 7.101], [5.442, 7.871, 2.746], [5.714, 2.904, 9.091], [0.778, 10.083, 8.564], [2.517, 3.432, 4.015], [8.85, 6.652, 5.208], [0.406, 3.942, 0.006], [0.062, 7.533, 10.315], [5.66, 10.159, 10.496], [3.432, 6.079, 5.589], [8.404, 8.808, 2.29], [9.842, 2.948, 4.494], [0.843, 5.133, 7.659], [7.888, 5.687, 0.706], [4.732, 2.117, 1.826], [6.233, 3.995, 5.629], [3.119, 10.385, 4.021], [0.448, 5.862, 2.85], [0.07, 0.732, 1.564]]}}, "structure_relaxed_by_dft": {"cubic_cell_side_angstrom": 10.584, "positions_angstrom": {"Hf": [[2.677, 1.863, 9.687], [1.632, 1.969, 6.722], [3.655, 7.565, 8.601], [2.431, 9.2, 0.917], [5.842, 8.269, 5.897], [6.991, 0.869, 4.904]], "Nb": [[10.399, 9.89, 4.992], [7.916, 1.962, 1.438], [9.369, 2.254, 8.448], [6.583, 6.066, 8.44], [3.678, 5.062, 0.661], [8.26, 9.209, 7.897]], "O": [[3.776, 9.046, 2.488], [9.43, 8.641, 5.911], [9.982, 9.929, 3.106], [3.836, 2.443, 7.971], [7.726, 2.907, 4.819], [10.161, 2.809, 6.71], [1.201, 7.658, 1.417], [9.882, 5.422, 1.072], [9.943, 8.428, 8.555], [1.066, 1.958, 4.686], [0.651, 0.116, 6.574], [1.84, 8.352, 9.388], [4.428, 6.452, 1.581], [4.299, 4.294, 4.972], [1.42, 2.228, 0.731], [6.983, 5.748, 5.182], [7.419, 7.508, 7.094], [4.195, 3.152, 10.541], [1.97, 3.993, 6.098], [9.408, 2.052, 2.723], [0.73, 5.866, 9.466], [2.144, 5.78, 3.999], [9.665, 7.371, 3.44], [7.603, 3.798, 1.528], [4.935, 6.56, 6.985], [1.902, 5.108, 1.134], [8.594, 0.087, 1.238], [9.259, 0.254, 8.226], [4.068, 8.835, 10.297], [5.663, 7.33, 9.315], [0.641, 10.109, 0.042], [9.013, 0.742, 5.087], [7.261, 9.344, 9.374], [3.536, 1.65, 3.369], [3.97, 3.858, 2.348], [0.792, 3.799, 3.004], [5.103, 10.146, 4.942], [9.839, 4.033, 8.916], [4.492, 7.432, 4.58], [6.252, 4.789, 10.032], [3.056, 0.94, 5.79], [8.236, 6.242, 9.3], [1.852, 3.685, 9.115], [4.468, 8.999, 7.296], [1.783, 10.556, 2.342], [7.01, 10.032, 6.58], [1.594, 9.22, 4.708], [7.577, 2.393, 8.46], [3.793, 0.645, 0.578], [5.813, 1.904, 6.135], [7.092, 8.438, 4.157], [5.481, 0.753, 8.836], [9.916, 5.931, 6.664], [9.642, 5.007, 4.228], [6.129, 4.313, 7.546], [7.065, 6.754, 2.138], [6.31, 1.611, 0.375], [6.355, 9.287, 1.628], [9.439, 2.241, 0.057], [0.763, 1.557, 8.712], [2.724, 0.215, 8.387], [3.61, 5.792, 9.548], [2.261, 6.582, 7.196], [8.874, 7.807, 0.693], [6.494, 1.457, 2.927]], "Zr": [[4.547, 0.46, 7.045], [5.402, 7.797, 2.744], [5.645, 2.873, 8.981], [0.777, 10.015, 8.52], [2.524, 3.442, 3.937], [8.781, 6.654, 5.191], [0.449, 3.946, 0.037], [0.019, 7.44, 10.293], [5.641, 10.059, 10.435], [3.367, 6.013, 5.601], [8.361, 8.77, 2.305], [9.816, 2.985, 4.49], [0.788, 5.072, 7.615], [7.826, 5.677, 0.694], [4.713, 2.065, 1.805], [6.191, 3.977, 5.562], [3.103, 10.314, 3.999], [0.473, 5.911, 2.824], [0.093, 0.759, 1.581]]}}, "run_times": ["melt and quench on the learned potential PET-MAD-S 1.6 (with VASP's single points, to correct its pressure), 6 runs (96 to 103 atoms): 9,062 to 9,975 s each on 4 vCPUs (AMD EPYC).", "r²SCAN+rVV10 relaxation in VASP, 6 runs (96 to 103 atoms): 265 to 655 s each on 16 vCPUs (AMD EPYC, Intel Xeon).", "r²SCAN response to a field in VASP, 4 runs (96 to 99 atoms): 1,309 to 3,157 s each on 16 vCPUs (AMD EPYC, Intel Xeon).", "r²SCAN+rVV10 force constants in VASP, 4 runs (96 to 99 atoms): 535 to 804 s each on 16 vCPUs (AMD EPYC, Intel Xeon).", "r²SCAN+rVV10 elastic constants in VASP, 5 runs (96 to 103 atoms): 734 to 1,347 s each on 16 vCPUs (AMD EPYC, Intel Xeon).", "HSE06 levels in VASP, 4 runs (96 to 99 atoms): 170 to 350 s each on 16 vCPUs (Intel Xeon).", "r²SCAN optical spectrum in VASP, 4 runs (96 to 99 atoms): 591 to 814 s each on 16 vCPUs (Intel Xeon).", "r²SCAN+rVV10 elastic constants in VASP, with no result: 1,836 s on 16 vCPUs (AMD EPYC)."]}